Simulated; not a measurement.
{"formula": "BaHgSe2", "space_group": "Pmc2_1", "property": "relaxed structure and ground state", "method": {"name": "PBE+D3", "program": "dft", "in_general": "The crystal is relaxed with density functional theory in a plane-wave PAW code, using PBE+D3, with spin. That is PBE, a GGA functional, with the D3(BJ) correction for dispersion forces. DFT starts from a learned potential's guess (PET-MAD or PET-OMat) where that lies near the starting structure, and from the starting structure too where the guess goes far. A few collinear magnetic orders are tried wherever a moment survives, and the relaxation keeps the starting symmetry unless such an order lowers it. All this is at 0 K, for perfectly ordered crystals, without zero-point energy, spin–orbit coupling or a Hubbard U."}, "structure": {"cell": {"a": 4.362, "b": 14.882, "c": 7.584}, "sites": [["Ba", "2a", 0, 0.1016, 0], ["Ba", "2a", 0, 0.3916, 0.3217], ["Hg", "2b", 0.5, 0.1441, 0.5081], ["Hg", "2b", 0.5, 0.3514, 0.8413], ["Se", "2a", 0, 0.2285, 0.6257], ["Se", "2b", 0.5, 0.0163, 0.2748], ["Se", "2b", 0.5, 0.2593, 0.1167], ["Se", "2b", 0.5, 0.4716, 0.6114]], "relaxed_in": "PBE+D3", "starting_structure": "a measured one from the Crystallography Open Database", "before_relaxation": {"space_group": "Pmc2_1", "cell": {"a": 4.358, "b": 14.881, "c": 7.59}, "sites": [["Ba", "2a", 0, 0.1017, 0], ["Ba", "2a", 0, 0.3917, 0.322], ["Hg", "2b", 0.5, 0.1423, 0.5058], ["Hg", "2b", 0.5, 0.3504, 0.8371], ["Se", "2a", 0, 0.2247, 0.6183], ["Se", "2b", 0.5, 0.0166, 0.2766], ["Se", "2b", 0.5, 0.2608, 0.1106], ["Se", "2b", 0.5, 0.4703, 0.612]]}}, "values": {"volume_Å3_per_atom": 30.77, "density_g_per_cm3": 6.69, "formation_energy_eV_per_atom": -1.183, "band_gap_eV": 0.9, "least_direct_gap_eV": 0.95, "magnetic_order": "none"}, "measured": ["Measured at 153 K: a = 4.358 Å, b = 14.881 Å and c = 7.590 Å (Li et al., Journal of the American Chemical Society, 2016; COD 4125072). The relaxed volume is the same. In the measured cell, the relaxed fractional coordinates put every atom within 0.07 Å of its measured place."], "notes_on_the_results": {"notes": ["Relaxed BaHgSe₂: space group Pmc2_1, 16 atoms in the primitive cell, 30.77 Å³ per atom, 6.69 g/cm³", "Neighbours: Ba1 has 7 Se at 3.27 to 3.41 Å. Ba2 has 7 Se (4 at 3.32, 1 at 3.35 and 2 at 3.38 Å). Hg1 has 4 Se (1 at 2.60, 2 at 2.67 and 1 at 3.13 Å) [HgSe₄, with angles of 83, 98, 110 and 125°; 1 more Se at 3.43 Å]. Hg2 has 5 Se (2 at 2.50, 2 at 3.28 and 1 at 3.34 Å, the nearest two 168° apart). Se1 has 4 Hg (2 at 2.67 and 2 at 3.28 Å, the nearest two 110° apart) and 2 Ba at 3.35 and 3.41 Å. Se2 and Se4 have 2 Hg (1 at 2.50 to 2.60 and 1 at 3.13 to 3.34 Å) and 4 Ba at 3.27 to 3.38 Å. Se3 has 1 Hg at 2.50 Å and 4 Ba at 3.32 Å. The shortest Hg–Hg distance is 3.99 Å.", "Formation energy: −1.183 eV per atom, from bcc Ba (space group Im-3m), bcc Hg (space group Im-3m; PBE+D3 puts this form 10 meV per atom lower than α-Hg) and trigonal Se (space group P3_121).", "Magnetism: no moments survive from a start with parallel spins.", "Band gap (PBE+D3): 0.90 eV, indirect, from a point near k = (0.05, 0, 0) to the zone-boundary point k = (0, 0.5, 0). At their nearest, the two edges' k-points lie 0.22 Å⁻¹ apart. The least direct gap is 0.95 eV, at the zone-boundary point k = (0, 0.5, 0). Here k is in the reciprocal axes of the conventional cell."]}, "run_times": {"this_calculation": ["PBE+D3 single point, 2 runs (16 atoms): 29 s (24 k-points, spin-polarised) and 53 s (80 k-points) on 4 vCPUs.", "PBE+D3 relaxation (16 atoms, 24 k-points, 6 steps): 30 s on 4 vCPUs (AMD EPYC).", "PBE+D3 single point with band energies (16 atoms, 60 k-points, bands at 76 k-points): 36 s on 16 vCPUs (Intel Xeon).", "PBE+D3 single point with band energies, 2 runs (16 atoms, 60 k-points): 53 s (bands at 17 k-points) and 78 s (bands at 16 k-points) on 4 vCPUs.", "s-dftd3, D3 dispersion energies at several volumes (16 atoms): 1 s on 4 vCPUs (AMD EPYC).", "Together these used 26 vCPU-minutes."]}}